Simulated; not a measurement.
{"formula": "SrMoO4", "space_group": "I4_1/a", "property": "an insulator's quasiparticle gap, with spin–orbit coupling", "method": {"name": "G₀W₀ with spin–orbit coupling, starting from the crystal as relaxed in r²SCAN", "program": "dft", "run_in": "G₀W₀ with spin–orbit coupling", "as_run": ["G₀W₀ from r²SCAN, by the DFT code, on the structure that r²SCAN relaxed in the DFT code, with the screening's full dependence on frequency and without phonons. Each band edge is then moved as spin–orbit coupling moves it in r²SCAN."], "by_quantity": ["band gap, least direct gap: G₀W₀ from r²SCAN, plus r²SCAN's shift by spin–orbit coupling"], "in_general": "One step of many-body perturbation theory corrects the band edges, usually r²SCAN's. With elements beyond Ni, each then moves as spin–orbit coupling moves it in r²SCAN. Excitons and phonons are left out. On 23 heavy-atom crystals it missed measured gaps by 0.2 eV on average and 0.9 at worst, mostly too wide. Beyond those, CsF's was 0.8 too narrow. Copper's filled d levels make gaps about 1 eV too narrow, probably partly because our basis is incomplete. The DFT code calculates the quasiparticle levels, and r²SCAN's with and without the coupling. Our own scripts extrapolate the first in plane waves and k-points, interpolate them onto the crystal's denser bands, and add the coupling's effect.", "caveats": ["No parameter was fitted to measurement, but r²SCAN is G₀W₀'s usual start here because it came nearest to measured gaps in tests, which may have included this crystal."]}, "notes": ["G₀W₀ from r²SCAN, by the DFT code, on the structure that r²SCAN relaxed in the DFT code, with the screening's full dependence on frequency and without phonons. Each band edge is then moved as spin–orbit coupling moves it in r²SCAN."], "values": {"band_gap_by_G₀W₀_plus_r²SCAN's_shift_by_spin–orbit_coupling_in_eV": 6.22, "least_direct_gap_by_G₀W₀_plus_r²SCAN's_shift_by_spin–orbit_coupling_in_eV": 6.22, "excess_of_the_least_direct_gap_over_the_band_gap_by_G₀W₀_plus_r²SCAN's_shift_by_spin–orbit_coupling_in_eV": 0}, "structure": {"origin_choice": 2, "cell": {"a": 5.411, "c": 11.987}, "sites": [["Sr", "4a", 0, 0.25, 0.125], ["Mo", "4b", 0, 0.25, 0.625], ["O", "16f", 0.138, 0.0137, 0.7065]], "relaxed_in": "r²SCAN", "starting_structure": "a measured one from the Crystallography Open Database"}, "notes_on_the_results": {"notes": ["Band gap in G₀W₀, with spin–orbit coupling: 6.22 eV, direct, at Γ. Other k-points, in another valley or along a flat band, lie so near an edge in energy that whether the gap is direct is too close to tell. Without the coupling the band gap is 6.23 eV. The steps and the error that follow are of that gap.", "In r²SCAN, G₀W₀'s two edge states lie 4.16 eV apart. With bare exact exchange in place of r²SCAN's exchange and correlation they would lie 14.5 eV apart, so screening takes back 8.3 eV. The quasiparticles' weights Z are 0.76 at the top and 0.80 at the bottom.", "Convergence: 32 k-points, with the screening and the empty bands cut off at 100 eV, give an unconverged 6.12 eV. Extrapolating the mesh, from 16 and 32 points, changes that by 0.00 eV. Extrapolating the basis, by runs with harder PAW files and cutoffs of up to 260 eV on a coarser mesh, and by a remainder that is fitted to higher cutoffs in small cells, changes it by +0.11 eV. The numerical error is about ±0.06 eV, mostly from the basis."], "on_the_method": {"caveats": ["The numerical error is about ±0.06 eV, mostly from the basis."], "uncertainty_of_the_calculation": {"band gap": "0.06 eV"}}}, "run_times": {"this_calculation": ["G₀W₀@r²SCAN quasiparticle energies with their ground state, 5 runs (12 atoms): from 23 s (4 k-points, 446 bands, 100 eV screening cutoff) to 6.2 min (32 k-points, 446 bands, 100 eV screening cutoff) on 4 vCPUs (Intel Xeon), summing to 13 min.", "G₀W₀@r²SCAN quasiparticle energies with their ground state (12 atoms, 4 k-points, 1,718 bands, 260 eV screening cutoff): 3.5 min on 16 vCPUs (AMD EPYC).", "r²SCAN single point with band energies (12 atoms, 75 k-points, bands at 5 k-points): 3 s on 4 vCPUs (Intel Xeon).", "r²SCAN+SOC single point with band energies (12 atoms, 75 k-points, with a search for the band edges over many further k-points): 2.0 min on 4 vCPUs (Intel Xeon 6975P-C).", "Together these used 1.9 vCPU-hours."]}}